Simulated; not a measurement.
{"formula": "Ba2GeBi2", "space_group": "P2_1/c", "property": "effective masses", "method": {"name": "r²SCAN+rVV10 without spin–orbit coupling or phonons, as the bare bands' conductivity masses, averaged over each edge's carriers at 300 K", "program": "The DFT code and BoltzTraP2 26.3.1", "known_error": "Without spin–orbit coupling, masses in compounds of Tl, Pb, Bi, Po or At can be far off, and in our tests on two lead chalcogenides were about four times the measured ones or more."}, "notes": ["A carrier's mass is the harmonic mean over directions.", "The distance to the next band is the least at one k-point, among the states within 0.1 eV of the edge.", "Spin–orbit coupling on its heavy atoms can change the masses markedly.", "Coordinates of k are in the reciprocal axes of the conventional cell.", "The remaining notes are on the crystal's structure and ground state.", "The ground state's two gaps alone don't show whether spin–orbit coupling has inverted the bands.", "Without spin–orbit coupling, the gap in r²SCAN+rVV10 of a compound of Pb, Bi or Po can be far wider than the real one, as it is in PbTe and Bi₂Te₃.", "With spin–orbit coupling a gap in r²SCAN+rVV10 is usually too narrow, unless the bands are inverted, so it needn't be nearer the real one than the gap without."], "caution": "Some of these results are doubtful; see the notes after them.", "values": {"electron_mass_mₑ": 0.45, "electron_masses_by_direction_mₑ": {"at 7° from c": 0.22, "at 7° from the normal to the bc plane": 0.8, "along b": 1.1}, "electron_density_of_states_mass_mₑ": 0.9, "effective_density_of_conduction_states_at_300_K_per_cm3": 2.1e+19, "conduction_bottom_at": "near k = (0.17, 0, 0.37)", "distance_to_the_next_conduction_band_eV": 0.31, "hole_mass_mₑ": 0.43, "hole_masses_by_direction_mₑ": {"along b": 0.28, "at 5° from [101]": 0.43, "at 13° from [10−1]": 0.98}, "hole_density_of_states_mass_mₑ": 0.46, "effective_density_of_valence_states_at_300_K_per_cm3": 7.7e+18, "valence_top_at": "Γ", "distance_to_the_next_valence_band_eV": 0.25}, "structure": {"cell": {"a": 9.378, "b": 10.249, "c": 8.184, "beta": 106.06}, "sites": [["Ba", "4e", 0.0119, 0.1401, 0.255], ["Ba", "4e", 0.4886, 0.1631, 0.1141], ["Ge", "4e", 0.3706, 0.5338, 0.977], ["Bi", "4e", 0.2385, 0.0992, 0.6817], ["Bi", "4e", 0.2427, 0.6056, 0.6527]], "relaxed_in": "r²SCAN+rVV10", "starting_structure": "a guess, made by putting other elements into another crystal's structure, and relaxing or resizing it with learned potentials"}, "ground_state": {"method": "r²SCAN+rVV10", "program": "dft", "energy_above_hull_meV_per_atom": 31, "magnetic_order": "none"}, "notes_on_the_results": {"notes": ["Spin–orbit coupling may invert these bands, which would make these masses false."]}, "run_times": {"this_property": ["r²SCAN+rVV10 single point with band energies, 6 runs (20 atoms, 36 k-points): from 30 s (bands at 26 k-points) to 1.7 min (bands at 320 k-points) on 16 vCPUs (AMD EPYC), summing to 6.2 min.", "BoltzTraP2, band interpolation and Boltzmann transport (20 atoms, 4 bands, 698 irreducible k-points): 12 s on 4 vCPUs (AMD EPYC).", "Together these used 1.7 vCPU-hours."]}}